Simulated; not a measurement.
{"kind": "a ferroelectric domain wall's energy and its barrier to moving", "material": "BeO", "phase": "wurtzite (P6₃mc), whose non-polar parent has flat hexagonal layers. That phase is assumed, and needn't be the stable one, nor switch in practice", "condition": "on its own relaxed lattice", "wall": "180° wall on (31-40), an IDB* with a kink every 3½ cells, whose step moves those kinks", "method": "Plane-wave PAW DFT at 0 K, with no applied field and no zero-point energy, in our DFT code, whose builds are named with the runs below. The main method is r²SCAN+rVV10, on whose forces the structures were relaxed. The periodic cell has 140 sites and two walls, and is 23 Å long. Its first two vectors are the single domain's, and its third was free. The two domains were joined at a plane and relaxed, from 3 starts. The learned potential PET-MAD then relaxed 15 shaken or shifted copies of one wall, and found no other low form that passed our tests. The step is a climbing elastic band of 7 images, on which one wall moves by 0.65 Å to its next like place, everywhere at once. PET-MAD relaxed 4 starting paths, and DFT 1 of them, with steps that the potential proposed. All that was done again in r²SCAN and PBEsol, each from its own relaxed crystal. The values in LDA and HSE06 are single points on the main method's structures, stretched to each one's own lattice, which tend to agree better than separate relaxations would. Our DFT code's energies are on a 4×2×1 k-mesh through Γ, where the relaxations had it shifted, at a cutoff of 540 eV (510 in HSE06). Its search for lower electronic states was on for each of those points, which were closed shells, without spin. A real wall moves far more easily, by small nuclei and with the help of heat.", "numerical_checks": "In a few early wurtzites and PbTiO₃, VASP's wall energies and barriers on the same structures lay within 3% of these. In 19 walls a search three times as wide changed no energy by over 0.1%, and lowered no barrier by over 3.4 mJ/m² (7%). In short cells of 17 wurtzites and PbTiO₃ the RPA's wall energies lay 3 to 14% over r²SCAN's, and its barriers within 9%. In AgI, CuI and CuBr its energies were 25 to 290% higher, and its barriers up to 41%. In nine fluorites its energies lay within 3%, but for the Pbca wall's, which were about 10 mJ/m² (35 to 71%) lower, and its barriers were up to 54% higher. In longer cells GaN's values moved by under 1%, and the energy and barrier of PbTiO₃'s 90° wall by 1.5 and 11%.", "series": ["Domain walls in BeO, on its own relaxed lattice, changing the wall", "The 180° wall on (31-40), an IDB* with a kink every 3½ cells, whose step moves those kinks, in bulk BeO that is strained across its polar axis, changing the biaxial strain", "The 180° wall on (31-40), an IDB* with a kink every 3½ cells, whose step moves those kinks, in crystals of the wurtzite family on their own lattices, changing the crystal"], "lab_check": "No measured barrier or binding energy was found, nor any directly measured wall energy, so those are unchecked. The main method met five of six marks on walls' structure and gap, which were set beforehand. At GaN's (10-10) wall one domain's Ga layers lie 7.5 pm along c from the other's N layers, against a measured 8 ± 1 (7% less), and the wall expands by 4.7 pm, against 0 ± 4, which is the miss (1.7% of the planes' spacing; Labat et al., doi:10.1021/acsnano.5b03857). That plane is lower than (11-20), as is seen. The gap there is unchanged within 0.4%, where luminescence suggests a fall of 0.55% (arXiv:1607.04036). That met its mark only barely, so small changes of a gap shouldn't be trusted. In GaN with 31% Sc, the steps between facing columns are 2% larger for the metals, and 15% smaller for N, than those imaged in a film that its authors modelled at that share (arXiv:2312.08645).", "wall_energy_mJ_per_m2": {"r²SCAN+rVV10": 253.3, "r²SCAN": 237.2, "PBEsol": 245.9, "LDA": 275.6, "HSE06": 228.7}, "barrier_to_one_step_mJ_per_m2": {"r²SCAN+rVV10": 143.5, "r²SCAN": 142.1, "PBEsol": 135.6, "LDA": 148.1, "HSE06": 142.8}, "agreement": "The methods agree on the sign of the wall's energy, and span 17% of the largest value. The methods agree on the sign of the barrier, and span 8% of the largest value.", "frame": "The wall lies in the xy plane, with the domain A above it and B below, and a step moves it upwards, so that B grows. From the non-polar parent, A's cations are shifted against its anions towards +x, and B's towards −x, and at a 90° wall both towards +z as well. A row is a line of atoms along x.", "in_r²SCAN+rVV10": {"single_domain": {"lattice_Å": {"a": 2.687, "c": 4.364}, "change_of_polarisation_as_the_wall_passes_by_Berry_phases_µC_per_cm2": 248.6}, "expansion_across_the_wall_pm": 2, "offset_of_A's_cation_lattice_from_B's_along_x_and_y_pm": [70, 0], "rows_across_the_wall": {"columns": "element, height above the wall (Å), shift along x (Å) from the middle of its three anions in the basal plane and the two along c", "rows": ["Be -5.3 -0.534", "Be -5.1 -0.534", "Be -4.6 -0.534", "Be -4.4 -0.533", "Be -4.0 -0.536", "Be -3.8 -0.532", "Be -3.3 -0.537", "Be -3.1 -0.534", "Be -2.7 -0.537", "Be -2.5 -0.536", "Be -2.0 -0.538", "Be -1.8 -0.537", "Be -1.4 -0.452", "Be -1.2 -0.539", "Be -0.8 -0.452", "Be -0.5 -0.454", "Be -0.1 -0.454", "Be 0.1 0.454", "Be 0.5 0.454", "Be 0.8 0.452", "Be 1.2 0.539", "Be 1.4 0.452", "Be 1.8 0.537", "Be 2.0 0.538", "Be 2.5 0.536", "Be 2.7 0.537", "Be 3.1 0.534", "Be 3.3 0.537", "Be 3.8 0.532", "Be 4.0 0.536", "Be 4.4 0.533", "Be 4.6 0.534", "Be 5.1 0.534", "Be 5.3 0.534", "Be 5.7 0.534"]}, "bonds_and_charges": {"about": "An ion's neighbours are the counter-ions within 1.27 times the mean of its three shortest bonds.", "in_a_domain": {"Be": {"ions_by_number_of_neighbours": {"4": 2}, "shortest_mean_longest_bond_Å": [1.64, 1.642, 1.649], "least_and_most_Bader_charge": [1.76, 1.76]}, "O": {"least_and_most_Bader_charge": [-1.76, -1.76]}}, "within_2.9_Å_of_the_wall": {"Be": {"ions_by_number_of_neighbours": {"4": 18}, "shortest_mean_longest_bond_Å": [1.606, 1.637, 1.662], "least_and_most_Bader_charge": [1.76, 1.76]}, "O": {"least_and_most_Bader_charge": [-1.76, -1.75]}}, "the_same_at_the_top_of_the_step": {"Be": {"ions_by_number_of_neighbours": {"3": 1, "4": 17}, "shortest_mean_longest_bond_Å": [1.579, 1.634, 1.704], "least_and_most_Bader_charge": [1.76, 1.76]}, "O": {"least_and_most_Bader_charge": [-1.77, -1.74]}}}, "step": {"wall's_area_in_the_cell_Å2": 42.3, "images'_energies_meV": [0, 146, 334, 379, 297, 379, 333, 146, 0], "share_of_the_step's_dipole_by_formal_charges": [0.0, 0.11, 0.24, 0.32, 0.5, 0.68, 0.76, 0.89, 1.0], "furthest_move": "Be, by 0.68 Å", "order": "The cell's 2 moving rows go one after another.", "field_that_would_tilt_every_image_below_the_start_to_first_order_MV_per_cm": 33.0}}, "in_r²SCAN": {"lattice_Å": {"a": 2.691, "c": 4.37}, "change_of_polarisation_as_the_wall_passes_by_Berry_phases_µC_per_cm2": 247.8}, "in_PBEsol": {"lattice_Å": {"a": 2.692, "c": 4.371}, "change_of_polarisation_as_the_wall_passes_by_Berry_phases_µC_per_cm2": 247.4}, "band_edges": {"about": "On the k-mesh, with the potentials lined up in the middles of the domains.", "r²SCAN+rVV10": {"gap_of_a_single_domain_eV": 8.545, "gap_of_the_cell_with_walls_eV": 8.448, "shifts_of_its_valence_and_conduction_edges_eV": [0.08, -0.02]}, "HSE06": {"gap_of_a_single_domain_eV": 9.652, "gap_of_the_cell_with_walls_eV": 9.563, "shifts_of_its_valence_and_conduction_edges_eV": [0.07, -0.02]}}, "structure_in_r²SCAN+rVV10": {"about": "The atoms within 5.5 Å of the plane where the domains were joined, in Å.", "cell": [[4.364, 0.0, 0.0], [0.0, 9.688, 0.0], [0.0, 5.59, 22.637]], "atoms": ["Be 1.828 6.999 -5.283", "O 0.180 6.999 -5.283", "Be -0.353 2.900 -5.068", "O 2.363 2.901 -5.068", "Be 1.829 4.391 -4.638", "O 0.180 4.391 -4.638", "Be -0.352 0.292 -4.420", "O 2.363 0.293 -4.420", "Be 1.828 1.784 -3.995", "O 0.181 1.784 -3.994", "Be -0.352 7.372 -3.775", "O 2.362 7.372 -3.775", "Be 1.826 -0.827 -3.351", "O 0.180 -0.827 -3.348", "Be -0.353 4.764 -3.133", "O 2.363 4.762 -3.132", "Be 1.827 6.252 -2.704", "O 0.180 6.252 -2.701", "Be -0.354 2.153 -2.481", "O 2.367 2.157 -2.484", "Be 1.827 3.643 -2.052", "O 0.184 3.642 -2.055", "Be -0.356 -0.451 -1.830", "O 2.369 -0.453 -1.838", "Be 1.838 1.030 -1.444", "O 0.177 1.030 -1.436", "Be -0.357 6.633 -1.185", "O 2.369 6.629 -1.192", "Be 1.839 8.109 -0.795", "O 0.178 8.111 -0.788", "Be -0.346 4.048 -0.570", "O 2.361 4.039 -0.567", "Be 1.837 5.498 -0.146", "O 0.180 5.506 -0.141", "Be 0.339 1.422 0.146", "O 1.996 1.414 0.141", "Be 2.522 2.871 0.570", "O -0.185 2.880 0.567", "Be 0.337 8.499 0.795", "O 1.998 8.497 0.788", "Be 2.533 0.287 1.185", "O -0.193 0.290 1.192", "Be 0.338 5.890 1.444", "O 2.000 5.890 1.436", "Be 2.532 7.371 1.830", "O -0.193 7.373 1.838", "Be 0.349 3.277 2.051", "O 1.992 3.278 2.054", "Be 2.530 4.767 2.481", "O -0.191 4.763 2.484", "Be 0.349 0.668 2.704", "O 1.996 0.668 2.702", "Be 2.529 2.156 3.133", "O -0.186 2.157 3.132", "Be 0.350 7.747 3.351", "O 1.996 7.747 3.348", "Be 2.528 9.236 3.775", "O -0.186 9.236 3.776", "Be 0.348 5.136 3.995", "O 1.995 5.136 3.993", "Be 2.528 6.628 4.421", "O -0.186 6.627 4.421", "Be 0.347 2.529 4.638", "O 1.996 2.529 4.638", "Be 2.529 4.019 5.067", "O -0.187 4.019 5.067", "Be 0.348 9.609 5.283", "O 1.996 9.609 5.284"]}, "run_times": ["r²SCAN+rVV10 relaxation of the unit cell in our DFT code, with starts or steps proposed by the learned potential PET-MAD, and its Berry phases (4 atoms): 26 s on 8 vCPUs (AMD EPYC).", "r²SCAN+rVV10 relaxations and elastic bands of a clean wall in our DFT code, with starts or steps proposed by the learned potential PET-MAD (140 atoms): 507 s on 16 vCPUs (AMD EPYC).", "r²SCAN+rVV10 single points in our DFT code, with a search for lower electronic states (140 atoms): 51 s on 16 vCPUs (AMD EPYC).", "LDA relaxation of the unit cell in our DFT code, with starts or steps proposed by the learned potential PET-MAD, and its Berry phases (4 atoms): 32 s on 8 vCPUs (AMD EPYC).", "LDA single points in our DFT code, with a search for lower electronic states (140 atoms): 24 s on 16 vCPUs (AMD EPYC).", "HSE06 relaxation of the unit cell in our DFT code, with starts or steps proposed by the learned potential PET-MAD (4 atoms): 17 s on 8 vCPUs (AMD EPYC).", "HSE06 single points in our DFT code, with a search for lower electronic states (140 atoms): 26 s on one H200.", "r²SCAN relaxation of the unit cell in our DFT code, with starts or steps proposed by the learned potential PET-MAD, and its Berry phases (4 atoms): 28 s on 8 vCPUs (AMD EPYC).", "r²SCAN relaxations and elastic bands of a clean wall in our DFT code, with starts or steps proposed by the learned potential PET-MAD (140 atoms): 588 s on 16 vCPUs (AMD EPYC).", "r²SCAN single points in our DFT code, with a search for lower electronic states (140 atoms): 47 s on 16 vCPUs (AMD EPYC).", "PBEsol relaxation of the unit cell in our DFT code, with starts or steps proposed by the learned potential PET-MAD, and its Berry phases (4 atoms): 27 s on 8 vCPUs (AMD EPYC).", "PBEsol relaxations and elastic bands of a clean wall in our DFT code, with starts or steps proposed by the learned potential PET-MAD (140 atoms): 413 s on 16 vCPUs (AMD EPYC).", "PBEsol single points in our DFT code, with a search for lower electronic states (140 atoms): 26 s on 16 vCPUs (AMD EPYC)."]}